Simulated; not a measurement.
{"compound": "Zn(C11H22N2OPS)2", "formula": "C22H44N4O2P2S2Zn", "g_per_mol": 588.1, "ligands_with_charges_guessed_from_their_bond_lengths": {"C11H22N2OPS": "CC(C)P([S-])(=NC(=O)N1CCCC1)C(C)C, bound by 1 O and 1 S"}, "crystal": "The start is a measured structure (at 100 K, Rojas-Montoya et al., 2014, doi:10.1039/C4NJ00482E; COD 7054287). As it's used here, it's in P-1 and is made of molecules, with 2 C22H44N4O2P2S2Zn in a primitive cell.", "method": "Plane-wave PAW DFT in VASP 6.6.1, at 520 eV, without spin–orbit coupling. rev-vdW-DF2 relaxed the crystal, with its cell and in its starting symmetry unless a mode at Γ proved clearly unstable, and the free molecule. r²SCAN-D4, r²SCAN+rVV10 and, in all but the dearest crystals, PBE0-D4 are single points on those structures. The compound is taken to stay this crystal and to evaporate whole: melting, other crystal forms, the loss of a ligand and decomposition weren't calculated, so a value doesn't show that it can be sublimed. Each molecule is in a cube that keeps it over 9 Å from its images, with a dipole correction. The crystal's k-mesh is 2×2×2 for its energies, in a primitive cell of 10.2×11.1×13.9 Å, and repeats over at least 10.5 Å for its relaxation. PBE0's exact exchange is cut off at 7 Å in both phases. No larger or smaller molecule was tried in the vapour. Every method shares rev-vdW-DF2's harmonic vibrations. The crystal has no thermal expansion or disorder, which overstates the entropy of sublimation and the pressure. The gas is ideal, with one conformer and any mirror image. Above its melting point the real pressure is the liquid's, which is lower. The vibrations come from finite differences, of 0.007 Å in the gas and 0.015 Å in the crystal, in a cell of 308 atoms at one k-point, with Phonopy and no dipole–dipole correction. Imaginary modes count as real, and none as under 8 cm⁻¹. By our own approximation, each group that can turn has a weak further spring, so that its entropy tends to a free rotor's and doesn't grow without limit.", "known_errors": ["In a check against measurements, rev-vdW-DF2 met our marks for enthalpies and temperatures, but missed our mark for changes between like compounds. They're mostly halides, carbonyls, cyclopentadienyls and β-diketonates, with no amide or alkoxide. Some vibrations, single points and gases' shapes were redone after its first scores.", "On 69 measured crystals the enthalpy's mean error was 13% in rev-vdW-DF2, 13% in r²SCAN-D4, 19% in r²SCAN+rVV10 and 11% in PBE0-D4, with biases of +8%, +3%, +17% and +3%. Part of that is the measurements', as two of one compound differ by 13% on average, in the 39 that have several. In rev-vdW-DF2 the change between 92 like pairs was off by 14 kJ/mol (81% of its mean size), with the right sign in 40 of the 53 changes of 10 kJ/mol or more.", "On 29, the kelvins at which a measured pressure is reached were off by 8%, 12%, 8% and 12%, in that order of methods, and the pressures by a mean 1.0, 1.6, 1.0 and 1.7 powers of ten. For the 16 metal-organics, hypothetical packings included, log10 of the calculated pressure over the measured one averaged +1.2, +1.9, +0.1 and +2.4, and 9 M(acac)3's entropies of sublimation were 12 to 20% too high, which r²SCAN+rVV10's high enthalpies offset.", "Hypothetical packings were off by 24% in 25 enthalpies and 15% in 6 temperatures, in rev-vdW-DF2. The worst temperature, ZrBr4's, was off by -44%.", "A second DFT program, our DFT code, repeated 44 early crystals' static energies on the same structures. It differed by a mean 1.5% in r²SCAN+rVV10, but was always lower in rev-vdW-DF2: by 4 to 7% for compounds with carbon, and by up to 18% for halides.", "In small crystals, 680 eV (six tested) or finer grids (five) moved the static energies by 0.6% at most. Another 3 Å on the least vacuum and the mesh's least repeat (eleven) moved them by up to 0.3%, or 2% in SbI3. A larger cell for the vibrations moved six crystals' entropies by up to 1.6%, and their lowest optical modes by up to 7%, but in 39 whose first cell had forces of over 0.04 eV/Å it moved the entropy by up to 6%, and in 17 of those a low mode by 10 to 58%. ", "For a random 30 early molecules of over 35 atoms, a longer search of the gas's shapes, from another seed, gained at most 0.6 kJ/mol (0.3% of the static energy). "], "spin": {"net_unpaired_electrons": "0", "about": "No other spin of the crystal's own molecule was calculated."}, "sublimation": [{"change": "Zn(C11H22N2OPS)2, crystal → Zn(C11H22N2OPS)2, gas", "static_energy_kJ_per_mol": {"rev-vdW-DF2": 206.1, "r²SCAN-D4": 181.5, "r²SCAN+rVV10": 208.1, "PBE0-D4": 175.3, "range": "32.8 kJ/mol, 17% of their mean size"}, "enthalpy_at_298_K_kJ_per_mol": {"rev-vdW-DF2": 201.6, "r²SCAN-D4": 177.0, "r²SCAN+rVV10": 203.6, "PBE0-D4": 170.8, "range": "32.8 kJ/mol, 17% of their mean size"}, "entropy_at_298_K_and_1_bar_J_per_mol_K": 323, "zero_point_change_kJ_per_mol": -6.5}], "vapour_pressure_over_the_crystal": {"°C": [25, 225, 275, 325], "log10_Pa": {"r²SCAN-D4": [-9.2, 3.2, 4.9, 6.2], "r²SCAN+rVV10": [-13.8, 0.4, 2.3, 3.9], "PBE0-D4": [-8.1, 3.9, 5.5, 6.8]}, "K_at_which_it_is_133_Pa_(1_Torr)": {"rev-vdW-DF2": 537, "r²SCAN-D4": 470, "r²SCAN+rVV10": 542, "PBE0-D4": 453, "range": "89 K, 18% of their mean size"}}, "parts_of_the_first_static_energy_kJ_per_mol": {"parting_the_rigid_molecules_in_rev-vdW-DF2": 214.5, "their_relaxing_in_the_gas_in_rev-vdW-DF2": -8.4, "the_D4_term_of_r²SCAN-D4": 125.3, "the_D4_term_of_PBE0-D4": 202.3}, "in_rev-vdW-DF2": {"mean_bonds_Å": {"measured": {"Zn–O": 1.958, "Zn–S": 2.312}, "relaxed_crystal": {"Zn–O": 1.984, "Zn–S": 2.315}, "gas": {"Zn–O": 1.976, "Zn–S": 2.306}}, "crystal": {"density_g_per_cm3": 1.403, "short_contacts_between_molecules_Å": {"S···H": 2.73, "C···H": 2.65, "N···H": 2.59}, "lowest_optical_modes_at_Γ_cm-1": "26 37 43 45 46 46 48 50 52 54 56 59", "space_group": "P-1", "hall_symbol": "-P 1", "cell_Å_and_degrees": [10.203, 11.061, 13.9, 79.244, 86.656, 64.607], "fractional_sites": "Zn 0.7603 0.2466 0.2347; S 0.5397 0.3555 0.1515; S 0.9202 0.3480 0.2077; P 0.5391 0.1837 0.1156; P 0.9758 0.3185 0.3526; O 0.8535 0.0606 0.2045; O 0.7216 0.2276 0.3774; N 0.6902 0.0679 0.0865; N 0.8500 0.3381 0.4323; N 0.9295 0.9130 0.0997; N 0.6640 0.3105 0.5182; C 0.8198 0.0189 0.1323; C 0.7489 0.2901 0.4382; C 0.2669 0.3478 0.0272; C 0.4842 0.2977 0.9188; C 0.5388 0.0597 0.3103; C 0.4265 0.9939 0.1835; C 0.1742 0.4300 0.3003; C 0.9192 0.5901 0.3408; C 0.0866 0.0373 0.3738; C 0.1832 0.1309 0.4927; C 0.9095 0.8400 0.0281; C 0.0742 0.8422 0.1472; C 0.5460 0.2680 0.5378; C 0.6889 0.3697 0.5972; C 0.0324 0.6975 0.0551; C 0.1543 0.7264 0.0897; C 0.4721 0.3336 0.6260; C 0.5959 0.3392 0.6801; C 0.4181 0.2419 0.0075; C 0.4516 0.1089 0.2136; C 0.0419 0.4463 0.3639; C 0.1295 0.1501 0.3876; H 0.2749 0.4348 0.0497; H 0.2090 0.3069 0.0839; H 0.2000 0.3872 0.9592; H 0.4109 0.3296 0.8544; H 0.5909 0.2210 0.9024; H 0.4966 0.3878 0.9313; H 0.4817 0.0191 0.3680; H 0.5550 0.1413 0.3351; H 0.6469 0.9770 0.3031; H 0.5310 0.9095 0.1722; H 0.3705 0.9544 0.2426; H 0.3595 0.0262 0.1161; H 0.1529 0.4273 0.2241; H 0.2716 0.3373 0.3285; H 0.2005 0.5170 0.2983; H 0.9594 0.6649 0.3510; H 0.8274 0.6009 0.3894; H 0.8789 0.6141 0.2645; H 0.0601 0.0442 0.2968; H 0.9914 0.0417 0.4172; H 0.1767 0.9370 0.3989; H 0.0945 0.1445 0.5449; H 0.2291 0.2026 0.5005; H 0.2680 0.0268 0.5149; H 0.8002 0.8434 0.0343; H 0.9208 0.8874 0.9524; H 0.0646 0.8041 0.2256; H 0.1267 0.9118 0.1438; H 0.5894 0.1557 0.5554; H 0.4737 0.3018 0.4727; H 0.6548 0.4802 0.5735; H 0.8056 0.3236 0.6165; H 0.9992 0.6368 0.1155; H 0.0621 0.6428 0.9931; H 0.2066 0.7616 0.0259; H 0.2397 0.6371 0.1341; H 0.3877 0.4371 0.6012; H 0.4198 0.2752 0.6720; H 0.6601 0.2397 0.7260; H 0.5573 0.4163 0.7277; H 0.4124 0.1486 0.9941; H 0.3459 0.1943 0.2217; H 0.0737 0.4245 0.4422; H 0.2156 0.1505 0.3356"}, "gas": {"Zn(C11H22N2OPS)2": {"search": "The learned potential OrbMol-v2 relaxed 40 shaken starts, with any groups turned, and no other isomer tried. DFT relaxed the shape that it has in the crystal's start, and the potential's lowest. They ended within 0.3 kJ/mol.", "ligand_atoms_at_bonding_distance": "Zn has 2 O and 2 S", "dipole_D": 3.76, "symmetry_within_0.3_Å": {"symmetry_number": 2, "is_chiral": true}, "lowest_modes_cm-1": "8 18 24 26 30 44 56 57 58 63 64 66", "structure_Å": "Zn -0.101 -0.622 0.065; S -1.670 -1.738 -1.204; S 1.078 -1.894 1.585; P -3.113 -0.293 -1.084; P 2.897 -1.032 1.223; O -1.014 0.881 0.968; O 1.207 0.303 -1.092; N -3.252 0.614 0.241; N 3.270 -0.501 -0.253; N -2.688 1.957 2.007; N 3.100 0.565 -2.271; C -2.286 1.106 1.023; C 2.483 0.101 -1.149; C -4.872 -1.933 -2.524; C -4.951 -2.047 0.009; C -1.684 1.650 -2.449; C -4.200 1.723 -2.702; C 4.097 -2.815 3.022; C 4.054 -3.457 0.567; C 2.197 1.495 2.120; C 4.616 0.823 2.436; C -4.071 2.394 2.200; C -1.763 2.533 2.985; C 2.370 1.192 -3.375; C 4.543 0.497 -2.503; C -3.924 3.564 3.179; C -2.705 3.160 4.019; C 3.427 1.269 -4.483; C 4.739 1.430 -3.702; C -4.734 -1.152 -1.215; C -2.969 0.821 -2.555; C 4.169 -2.312 1.578; C 3.159 0.344 2.433; H -5.856 -2.426 -2.561; H -4.099 -2.715 -2.595; H -4.787 -1.288 -3.412; H -5.961 -2.486 -0.026; H -4.851 -1.474 0.943; H -4.218 -2.867 0.026; H -1.578 2.281 -3.347; H -0.786 1.022 -2.360; H -1.720 2.316 -1.572; H -4.344 2.332 -1.796; H -4.056 2.409 -3.553; H -5.124 1.155 -2.885; H 3.121 -3.283 3.223; H 4.249 -2.011 3.758; H 4.877 -3.575 3.189; H 4.875 -4.175 0.724; H 4.108 -3.083 -0.465; H 3.099 -3.991 0.692; H 1.145 1.177 2.130; H 2.412 1.925 1.128; H 2.325 2.295 2.868; H 4.914 1.160 1.430; H 5.320 0.042 2.760; H 4.723 1.676 3.125; H -4.525 2.675 1.238; H -4.683 1.577 2.628; H -1.114 3.291 2.507; H -1.106 1.755 3.403; H 2.009 2.196 -3.082; H 1.489 0.593 -3.648; H 4.852 -0.540 -2.737; H 5.094 0.808 -1.603; H -3.707 4.492 2.623; H -4.832 3.732 3.776; H -2.998 2.402 4.765; H -2.242 4.001 4.554; H 3.442 0.324 -5.051; H 3.235 2.087 -5.191; H 4.843 2.471 -3.352; H 5.633 1.180 -4.290; H -5.471 -0.329 -1.186; H -2.890 0.142 -3.423; H 5.126 -1.786 1.408; H 2.899 -0.086 3.417"}}}, "doubts": ["Some of these results are doubtful; see the notes after them."], "notes_on_the_results": {"doubts": ["One k-point may be too few for the crystal's vibrations (its gap is 4.3 eV, and their cell has forces of up to 0.04 eV/Å), so the entropy and its lowest modes are less sure.", "Free Zn(C11H22N2OPS)2 has 1 mode under 15 cm⁻¹ in size. Unless it's only a group's turning, such a mode swings too far in the harmonic model, and each may overstate the pressure two to four times."]}, "run_times": ["r²SCAN single point on a molecule, to choose its spin, in VASP (77 atoms): 102 s on 32 vCPUs (AMD EPYC).", "rev-vdW-DF2 relaxation of a crystal and its cell in VASP (154 atoms): 1,194 s on 16 vCPUs (AMD EPYC).", "rev-vdW-DF2 force constants of a crystal by finite differences in VASP, 26 runs (308 atoms): 2,118 to 3,123 s each on 32 vCPUs (AMD EPYC, Intel Xeon).", "phonons and free energies from the force constants, in Phonopy (154 atoms): 9 s on 4 vCPUs (AMD EPYC).", "single points on a crystal, up to r²SCAN+rVV10, in VASP (154 atoms): 1,994 s on 16 vCPUs (AMD EPYC).", "single points on a crystal, up to PBE0, in VASP (154 atoms): 18,456 s on 32 vCPUs (AMD EPYC).", "rev-vdW-DF2 single point on a molecule in its crystal's shape, in VASP (77 atoms): 174 s on 32 vCPUs (AMD EPYC).", "a search of a molecule's shapes, with the learned potential OrbMol-v2 (77 atoms): 318 s on 8 vCPUs (AMD EPYC).", "rev-vdW-DF2 relaxation of a molecule in VASP, 2 runs (77 atoms): 1,550 to 3,462 s each on 32 vCPUs (AMD EPYC, Intel Xeon).", "rev-vdW-DF2 force constants of a molecule by finite differences in VASP, 10 runs (77 atoms): 1,531 to 3,048 s each on 32 vCPUs (AMD EPYC, Intel Xeon).", "single points on a molecule, up to r²SCAN+rVV10, in VASP (77 atoms): 868 s on 32 vCPUs (AMD EPYC).", "single points on a molecule, up to PBE0, in VASP (77 atoms): 1,158 s on 32 vCPUs (AMD EPYC)."]}